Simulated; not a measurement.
{"formula": "MnPdO4", "space_group": "C2/m", "property": "effective masses", "method": {"name": "r²SCAN+U+rVV10 without spin–orbit coupling or phonons, as the bare bands' conductivity masses, averaged over each edge's carriers at 300 K", "program": "The DFT code and BoltzTraP2 26.3.1", "known_error": "We have no test on magnets, whose masses depend strongly on the functional and the U."}, "notes": ["The layers lie in the bc plane.", "A carrier's mass is the harmonic mean over directions.", "The distance to the next band is the least at one k-point, among the states within 0.1 eV of the edge.", "The moments are held in their order, which a real crystal may have lost at 300 K. Another order, even of nearly the same energy, can halve or double a heavy mass.", "These masses can depend strongly on the U, and with the same U two codes differed by a quarter in one of our tests. Real carriers in such a crystal may hop as small polarons, which are left out.", "The remaining notes are on the crystal's structure and ground state.", "In our tests on oxides, the gap in r²SCAN with a U missed measured ones by 0.5 eV on average, and was about as often too wide as too narrow.", "r²SCAN+U+rVV10 can choose the wrong magnetic order, or give one to a crystal that really has none."], "caution": "Some of these results are doubtful; see the notes after them.", "structure": {"cell": {"a": 10.031, "b": 2.944, "c": 5.13, "beta": 120.54}, "sites": [["Mn", "2a", 0, 0, 0], ["Pd", "2d", 0, 0.5, 0.5], ["O", "4i", 0.1129, 0, 0.7926], ["O", "4i", 0.3896, 0, 0.7354]], "relaxed_in": "r²SCAN+U+rVV10 (U = 1.7 eV on Mn)", "starting_structure": "a calculated one from the Alexandria database"}, "values": {"electron_mass_mₑ": 1.1, "electron_masses_by_direction_mₑ": {"along b": 0.83, "at 15° from the normal to the ab plane": 0.87, "at 15° from a": 2.2}, "electron_mass_within_layers_mₑ": 0.87, "electron_density_of_states_mass_mₑ": 2.8, "effective_density_of_conduction_states_at_300_K_per_cm3": 1.2e+20, "distance_to_the_next_conduction_band_of_its_spin_eV": 0.25, "hole_mass_mₑ": 2.6, "hole_masses_by_direction_mₑ": {"at 3° from a": 1.8, "along b": 2.5, "at 3° from the normal to the ab plane": 5.8}, "hole_mass_within_layers_mₑ": 2.9, "hole_density_of_states_mass_mₑ": 2.3, "effective_density_of_valence_states_at_300_K_per_cm3": 8.6e+19, "distance_to_the_next_valence_band_of_its_spin_eV": 0.25}, "ground_state": {"method": "r²SCAN+U+rVV10", "program": "dft", "energy_above_hull_meV_per_atom": 76, "magnetic_order": "antiferromagnetic"}, "notes_on_the_results": {"notes": ["The gap of these bands, 1.52 eV, is well under HSE06's, 2.77, but HSE06 can overstate the gaps of such compounds, so either may be the nearer.", "The magnetic cell is twice as large as the crystal's primitive cell. That folds the bands, so the next band can be the same one, brought from another wavevector."]}, "run_times": {"this_property": ["r²SCAN+U+rVV10 single point with band energies, 6 runs (12 atoms, 384 k-points, spin-polarised): from 15 s (bands at 1 k-point) to 27 s (bands at 268 k-points) on 16 vCPUs (AMD EPYC), summing to 2.2 min.", "BoltzTraP2, band interpolation and Boltzmann transport (12 atoms, 10 bands, 628 irreducible k-points): 11 s on 4 vCPUs (Intel Xeon).", "Together these used 36 vCPU-minutes."]}}